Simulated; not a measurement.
{"formula": "MoC", "space_group": "P-6m2", "property": "surface energy and work function", "of": {"face": "(1 0 -1 1)", "terminations": ["C, with Mo at 0.31 Å beneath it as cut", "Mo, with C at 0.31 Å beneath it as cut"]}, "method": {"name": "r²SCAN on a slab", "program": "dft", "known_error": "In our r²SCAN tests, work functions were 0.2 eV too low on average and up to 0.7 (37 faces of 16 crystals), and five elements' mean surface energies within 21% of measurement; compounds' are untested."}, "notes": ["The surface stress is rough: in our test on one face of a metal, it went from 0.8 to 1.9 N/m with the mesh and the thickness.", "The slab's two sides differ, so its energy and stress are their means, and any pair of numbers is in the order of the terminations.", "The slab is bare and stoichiometric. A learned potential (PET-OMat) chose its cut and starting positions, from which r²SCAN relaxed it, with its middle held. A reconstruction may have been missed, and no other thickness was tried."], "values": {"mean_surface_energy_J_per_m2": 3.52, "work_function_eV": [4.38, 3.91], "mean_tensile_surface_stress_averaged_over_directions_N_per_m": 4.4, "outer_atoms_move_out_from_slab_middle_A": [{"C": -0.07}, {"Mo": -0.09}]}, "measured": ["Measured on MoC (phase not stated): work function 3.8 eV."], "structure": {"cell": {"a": 2.911, "c": 2.817}, "sites": [["Mo", "1a", 0, 0, 0], ["C", "1d", "1/3", "2/3", 0.5]], "relaxed_in": "r²SCAN", "starting_structure": "a calculated one from the Materials Project", "slab": {"atoms": 16, "thickness_A": 15.0, "surface_cell": {"a": 2.91, "b": 4.05, "gamma": 68.9}}}, "ground_state": {"method": "r²SCAN", "program": "dft", "energy_above_hull_meV_per_atom": 0, "magnetic_order": "none"}, "notes_on_the_results": {"notes": ["The cut breaks 27.3 Mo–C (2.19 Å) and 27.3 Mo–Mo (2.82 to 2.91 Å) bonds per nm², for the two new faces together."]}, "run_times": {"this_property": ["The learned potential PET-OMat, first guess at the structure, which DFT may not use (2 atoms): 8 s on 4 vCPUs (AMD EPYC).", "The learned potential PET-OMat, screening and relaxations of candidate slabs, 3 runs (at most 112 atoms): from 22 s (1 face) to 87 s (12 faces) on 16 vCPUs, summing to 2.5 min.", "r²SCAN relaxation in a fixed cell, 3 runs (cell with vacuum): from 25 s (12 atoms, 169 k-points, 5 steps) to 2.8 min (24 atoms, 104 k-points, 6 steps) on 16 vCPUs, summing to 4.2 min.", "r²SCAN single point, 4 runs: from 16 s (2 atoms, 9,880 k-points) to 36 s (2 atoms, 12,635 k-points) on 4 vCPUs (AMD EPYC), summing to 1.8 min.", "r²SCAN single point, 2 runs (cell with vacuum): 17 s (16 atoms, 361 k-points) and 35 s (24 atoms, 209 k-points) on 16 vCPUs (AMD EPYC).", "Together these used 2.2 vCPU-hours.", "These runs were for 3 cuts of its faces together."]}}